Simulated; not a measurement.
{"formula": "Ta3AlC", "space_group": "Cmcm", "property": "surface energy and work function", "of": {"face": "(1 3 0)", "termination": "Al, with 3 Ta at 0.29 Å beneath it as cut"}, "method": {"name": "r²SCAN on a slab", "program": "dft", "known_error": "In our r²SCAN tests, work functions were 0.2 eV too low on average and up to 0.7 (37 faces of 16 crystals), and five elements' mean surface energies within 21% of measurement; compounds' are untested."}, "notes": ["The surface stress is rough: in our test on one face of a metal, it went from 0.8 to 1.9 N/m with the mesh and the thickness.", "The slab is bare and stoichiometric. A learned potential (PET-OMat) chose its cut and starting positions, from which r²SCAN relaxed it. A reconstruction may have been missed, and no other thickness was tried.", "The values leave out spin–orbit coupling."], "structure": {"cell": {"a": 3.166, "b": 10.97, "c": 8.508}, "sites": [["Ta", "4c", 0, 0.0437, 0.25], ["Ta", "8f", 0, 0.3668, 0.0439], ["Al", "4c", 0, 0.744, 0.25], ["C", "4a", 0, 0, 0]], "relaxed_in": "r²SCAN", "starting_structure": "a calculated one from the Alexandria database", "slab": {"atoms": 50, "thickness_A": 12.0, "surface_cell": {"a": 7.25, "b": 8.51, "gamma": 90.0}}}, "values": {"surface_energy_J_per_m2": 2.33, "work_function_eV": 4.55, "tensile_surface_stress_averaged_over_directions_N_per_m": 2.9, "outer_atoms_move_out_from_slab_middle_A": {"Al": 0.25}}, "ground_state": {"method": "r²SCAN", "program": "dft", "energy_above_hull_meV_per_atom": 34, "magnetic_order": "none"}, "notes_on_the_results": {"notes": ["The cut breaks 29.2 Ta–Ta (3.02 to 3.17 Å), 13.0 Ta–Al (2.71 to 3.29 Å) and 6.5 Ta–C (2.19 Å) bonds per nm², besides 3.2 Al–Al (3.17 Å) contacts, for the two new faces together."]}, "run_times": {"this_property": ["The learned potential PET-OMat, first guess at the structure, which DFT may not use (10 atoms): 15 s on 4 vCPUs (AMD EPYC).", "The learned potential PET-OMat, screening and relaxations of candidate slabs, 3 runs (at most 112 atoms): from 46 s (1 face) to 3.5 min (14 faces) on 16 vCPUs, summing to 5.8 min.", "r²SCAN relaxation in a fixed cell (50 atoms, 25 k-points, cell with vacuum, 7 steps): 36 s on 16 vCPUs (AMD EPYC).", "r²SCAN single point (50 atoms, 56 k-points, cell with vacuum): 4 s on one H100 GPU.", "r²SCAN single point, 2 runs (10 atoms): 28 s (1,568 k-points) and 62 s (1,512 k-points) on 4 vCPUs.", "r²SCAN single point (10 atoms, 1,440 k-points): 19 s on 16 vCPUs (AMD EPYC).", "r²SCAN relaxation in a fixed cell, 2 runs (cell with vacuum): 29 s (30 atoms, 60 k-points, 5 steps) and 43 s (20 atoms, 84 k-points, 6 steps) on 16 vCPUs (AMD EPYC).", "r²SCAN single point, 2 runs (cell with vacuum): 36 s (20 atoms, 180 k-points) and 36 s (30 atoms, 126 k-points) on 16 vCPUs (AMD EPYC).", "Together these used 2.6 vCPU-hours and 4 s of an H100.", "These runs were for 3 cuts of its faces together."]}}